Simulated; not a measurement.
{"property": "capture of carriers at a defect's level", "host": "wurtzite AlN", "formula": "AlN", "space_group": "P6_3mc", "defect": "Li on a site of Al", "symbol": "Li_Al", "level": "(+1/0)", "series": ["Capture at the levels of Li_Al in wurtzite AlN", "Capture at the (+1/0) level of Li_Al in wurtzite AlN, alone and with a neighbouring defect", "Capture at the (+1/0) level of defects on a site of Al in wurtzite AlN", "Capture at the (+1/0) level of Li on a cation's site, in several hosts"], "method": "Every value is calculated by DFT, and not measured, in our plane-wave PAW DFT code. Each is under its method's name: the screened hybrid HSE06; DD-r²SCAN, which is r²SCAN with a share of 1/ε∞ = 0.236 of unscreened exact exchange; the middle-range hybrid HISS; or plain r²SCAN, whose gap is too narrow. The cell has 160 sites, on r²SCAN's lattice, with one mean-value k-point and smooth cutoffs centred on 480 eV (HSE06 and HISS) and 510 eV (DD-r²SCAN and r²SCAN). Each charge's start came from a search of many sites, shapes and spins in r²SCAN and HSE06, on an earlier build. HSE06 relaxed those starts. To find two states that a downhill path joins, one charge's structure is then given the other charge and relaxed. Each method relaxed both states at those spins, and followed each along the line through the minima, with closed shells kept unpolarised. Lower electronic states were searched for at both minima's structures, and not at the other points. The points take a looser SCF tolerance than the default, which moved a test's energy by under 0.2 meV. Where the carrier leaves its orbital on the defect, the difference of the two curves is extended as a straight line. Levels have Kumagai and Oba's correction (Phys. Rev. B 89, 195205), and count from that method's own band edges. The ions beyond the cell are added, as a second vibration that a point charge displaces, to the relaxation energies, Huang–Rhys factors, light, barriers and cross-sections. Cross-sections follow Alkauskas, Yan and Van de Walle (Phys. Rev. B 90, 075202), on each method's anharmonic curves. All take HSE06's electron–phonon coupling with the bands within 26 meV of the edge, uncorrected for the cell's charge, and a point charge's Sommerfeld factor at HSE06's harmonic mean mass. That analysis is by our own code. There is no spin–orbit coupling, dispersion term, vibrational entropy or narrowing of the gap by vibrations.", "lab_check": {"result": "This kind missed most of the marks that were set before it was compared with measurements. Only its levels passed. The figures are HSE06's, mostly for Si, Ge and GaN, and no gate oxide or silicon nitride was checked.", "levels": "Passed in HSE06 and DD-r²SCAN, and missed in the other two. 55 of 57 were found, and missed by 0.13 eV on average (10% of the gap), and by up to 0.67. DD-r²SCAN's missed by 0.13, HISS's by 0.18 and r²SCAN's by 0.28. Differences within a host missed by 0.14 eV, which is 90% of their mean size, though those over 0.2 eV had the right sign in 93% of pairs. The only three in oxides (Ga₂O₃ and ZnO) were all about 0.4 eV too shallow (34 to 71% of their depth). HSE06's gaps of GaN and AlN are 8% too narrow, and the other hybrids' 5 to 16% too wide. Oxides' gaps may be further off.", "relaxation_energies": "Missed. 20 were too large by 0.17 eV on average (53% of the measured mean), as an offset and not a factor, and the other hybrids' were larger still. In GaN about 0.07 eV of that comes from how the measured ones are defined. Changes within a host were good to 28%, and those over 0.1 eV had the right sign in 96% of pairs. Ten phonon energies were 37% too low, largely as they leave out the ions beyond the cell.", "light": "Missed. All 16 energies were too low, by 0.45 eV on average (17%; DD-r²SCAN's missed by 12% and HISS's by 11%) and by up to 1.3 in ZnO, though changes over 0.2 eV within a host all had the right sign. Ten widths in GaN were within 11% on average, but their order was unreliable.", "cross_sections": "Missed badly. 30 of 44 got a value. The 16 that release under three times their relaxation energy were off by a median factor of 10, and by up to 10⁵. The other 14 were off by a median factor of about 6,000, and by up to 10¹⁰ or more, nearly all too low, as were all 7 at attractive centres.", "barriers": "Missed. The cross-sections' own had a value for only 11, which missed by 0.02 eV on average, or as much as their size. Of the 16 classical barriers on the curves, 8 were under 0.1 eV, and the rest were 0.12 to 2.3 eV. So a high barrier or a small cross-section here doesn't show that the real capture is slow."}, "known_error": "A random sample, of 69 levels of 25 defects, was repeated in HSE06 in a cell about twice as large, at one k-point. In gaps over 2 eV the levels moved by 0.3% of the gap on average, the relaxation energies by 1.5% of their mean and the barriers by 5% of theirs. In narrower gaps those were 1.3%, 7% and 27%, the last mostly in a few cases. Cross-sections typically moved under twofold, but at worst by over 10⁵ (in Ge). By the later, fuller set of those repeats, about one in nine distances between the minima, and one in seven Huang–Rhys factors, moved by 10% or more. Searching 26 crossings in all coordinates changed their barriers by about 20% of their mean, and lowered 5 by over 0.1 eV. In a small cell, VASP's HSE06 repeated 172 sums of the two relaxation energies to 0.3% of their mean in the wider gaps, and to 0.5% in the narrower. In one more it ended in another electronic state, and was 55% higher. A barrier that rests on an extended curve is rough. Searching 61 defects again, with three times the random moves, found a lower state at 7 of their 183 stable charges (4%).", "definitions": "Q is the mass-weighted distance along the straight line from the higher charge's minimum (x = 0) to the lower's (x = 1). A charge's relaxation energy is its energy at the other's structure above its own minimum. Its phonon energy is from the cell's curvature along Q about that minimum, and its Huang–Rhys factor counts the phonons in its relaxation. A barrier on the curves is the least classical energy at which the two states meet, with the carrier at its band's edge. Tunnelling or a crossing off the line can make a real activation energy far lower, and a repulsive centre's field adds to it. Marcus's is (released − λ)²/4λ, for the mean relaxation energy λ, where the two are within twofold. A capture is inverted if it releases more than the final charge's relaxation energy. Light's energies are vertical ones, between the level and that band's edge. They're given where they lie in the gap and both charges keep the carrier on the defect, and don't show that it glows. A width is at half height, for a Gaussian. It takes one vibration along the line for all those in the cell, and so is narrower than they would give wherever soft and stiff ones both take part. A cross-section is for direct capture by many phonons alone, into one final structure, and is the coefficient over √(3kT/m), with the density-of-states mass. It leaves out capture through excited or hydrogen-like states, other vibrations, Auger capture and light, so a real one can be far larger. The carrier is taken to be in its band, though many oxides trap holes by themselves. A host's atom between the sites, with an empty site beside it, has sometimes just swung aside by about 1 Å, with its bonds whole. A small v is a vacancy.", "notes_with_values_in_HSE06_unless_they_name_another_method": ["Some of these results are doubtful; see the notes after them."], "band_gap_eV": {"HSE06": 5.59, "DD-r²SCAN": 6.65, "HISS": 6.62, "r²SCAN": 4.91}, "level_above_valence_band_eV": {"HSE06": 0.53, "DD-r²SCAN": 1.04, "HISS": 0.96, "r²SCAN": 0.06}, "distance_between_the_minima_u½Å": {"HSE06": 1.26, "DD-r²SCAN": 1.32, "HISS": 1.35, "r²SCAN": 1.12}, "longest_move_of_an_atom_Å": {"HSE06": 0.19, "DD-r²SCAN": 0.18, "HISS": 0.17, "r²SCAN": 0.12}, "part_of_each_relaxation_energy_from_ions_beyond_the_cell_eV": 0.2, "states": [{"charge": 1, "net_spin_μB": 3, "structure_in_HSE06": "One Li lies on a 4-fold site of Al, with 4 N at 2.01 to 2.10 Å.", "relaxation_is_a_rough_one_from_an_extended_curve_in": "r²SCAN", "relaxation_energy_eV": {"HSE06": 0.65, "DD-r²SCAN": 0.8, "HISS": 0.93, "r²SCAN": 0.44}, "phonon_energy_meV": {"HSE06": 53, "DD-r²SCAN": 56, "HISS": 58, "r²SCAN": 42}, "Huang_Rhys_factor": {"HSE06": 10.0, "DD-r²SCAN": 13.0, "HISS": 14.0, "r²SCAN": 7.6}}, {"charge": 0, "net_spin_μB": 2, "structure_in_HSE06": "One Li lies on a 4-fold site of Al, with 4 N at 1.89 to 2.22 Å.", "relaxation_energy_eV": {"HSE06": 0.71, "DD-r²SCAN": 0.88, "HISS": 0.99, "r²SCAN": 0.51}, "phonon_energy_meV": {"HSE06": 59, "DD-r²SCAN": 62, "HISS": 64, "r²SCAN": 52}, "Huang_Rhys_factor": {"HSE06": 10.0, "DD-r²SCAN": 13.0, "HISS": 14.0, "r²SCAN": 7.8}}], "electron_capture": {"reaction": "Li_Al(+1) + e⁻ → Li_Al(0)", "centre": "attractive", "energy_released_eV": {"HSE06": 5.07, "DD-r²SCAN": 5.6, "HISS": 5.66, "r²SCAN": 4.84}, "barrier_rests_on_an_extended_curve_in": "DD-r²SCAN, HISS and r²SCAN", "barrier_on_the_curves_eV": {"HSE06": "not found, as the level stops moving", "DD-r²SCAN": "over 2.5", "HISS": "over 2.5", "r²SCAN": "over 2.5"}, "Marcus's_barrier_eV": {"HSE06": "over 2.5", "DD-r²SCAN": "over 2.5", "HISS": "over 2.5", "r²SCAN": "over 2.5"}, "emitted_light_eV": {"HSE06": 4.36, "DD-r²SCAN": 4.72, "HISS": 4.67, "r²SCAN": 4.33}, "its_width_at_0_K_eV": {"HSE06": 0.41, "HISS": 0.59}, "absorbed_light_that_frees_the_carrier_eV": {"DD-r²SCAN": 6.41, "HISS": 6.59}, "doubts_on_the_cross_section": "An attractive centre often captures much faster through its hydrogen-like states.", "direct_multiphonon_cross_section_at_300_K_cm²": {"DD-r²SCAN": "under 1e-24", "HISS": "under 1e-24", "r²SCAN": "under 1e-24"}, "in_HSE06": {"coupling_eV_per_u½Å": 0.0067, "coupling_taken_at": "Li_Al(0)", "Sommerfeld_factor_at_300_K": 11.0}}, "hole_capture": {"reaction": "Li_Al(0) + h⁺ → Li_Al(+1)", "centre": "neutral", "energy_released_eV": {"HSE06": 0.53, "DD-r²SCAN": 1.04, "HISS": 0.96, "r²SCAN": 0.06}, "barrier_rests_on_an_extended_curve_in": "DD-r²SCAN", "barrier_on_the_curves_eV": {"HSE06": 0.01, "DD-r²SCAN": 0.01, "HISS": 0.0, "r²SCAN": 0.09}, "Marcus's_barrier_eV": {"HSE06": 0.01, "DD-r²SCAN": 0.01, "HISS": 0.0, "r²SCAN": 0.09}, "emitted_light_eV": {"DD-r²SCAN": 0.24}, "absorbed_light_that_frees_the_carrier_eV": {"HSE06": 1.23, "DD-r²SCAN": 1.93, "HISS": 1.94, "r²SCAN": 0.58}, "direct_multiphonon_cross_section_at_300_K_cm²": {"HSE06": 1.5e-14, "DD-r²SCAN": 1.2e-14, "HISS": 1.6e-14, "r²SCAN": 6.4e-16}, "its_range_among_the_hybrids_in_decades": 0.1, "in_HSE06": {"coupling_eV_per_u½Å": 0.057, "coupling_taken_at": "Li_Al(+1)", "Sommerfeld_factor_at_300_K": 1.0, "coefficient_at_300_K_cm³_per_s": 1.4e-07, "cross_section_cm²": {"150 K": 2.2e-14, "450 K": 1.1e-14}, "its_activation_energy_near_300_K_eV": -0.02}}, "agreement_between_methods": {"the_level_lies": {"in the gap's lower half": "HSE06, DD-r²SCAN, HISS and r²SCAN"}, "the_lower_barrier_on_the_curves_is": {"the hole's": "DD-r²SCAN, HISS and r²SCAN"}, "the_electron's_capture_is": {"inverted": "HSE06, DD-r²SCAN, HISS and r²SCAN"}, "the_hole's_capture_is": {"not inverted": "HSE06 and r²SCAN", "inverted": "DD-r²SCAN and HISS"}, "range_of_λ_among_the_hybrids_as_percent_of_its_mean": 34}, "atoms_in_HSE06": {"orbital_that_takes_the_carrier": "By Löwdin's projections at x = 0.5 and one k-point, which can make like atoms differ, it has 53% on N2 (mostly p) and 17% on N1 (mostly p), and 4% on the half of the atoms that is furthest from the defect.", "bonds_and_near_distances_that_change_most_Å_from_+1_to_0": ["N2–Li1 2.095 → 1.893", "N4–Li1 2.096 → 2.217", "N3–Li1 2.096 → 2.214", "Al1–N2 1.920 → 1.835", "N1–Li1 2.006 → 1.943", "Al2–N2 1.896 → 1.834"], "columns": "atom | place at x = 0, in Å from the defect's middle | move to x = 1, in Å | moments at x = 0 and 1, in μB | Bader charges likewise", "nearest_atoms": ["Li1 | 0.00 0.00 0.00 | -0.12 -0.07 0.14 | 0.08 0.04 | 0.88 0.87", "N1 | 0.00 0.00 2.01 | 0.02 0.01 0.07 | 0.20 0.09 | -2.29 -2.39", "N2 | -1.74 -1.01 -0.58 | 0.10 0.06 0.03 | 0.65 0.04 | -1.84 -2.43", "N3 | 1.74 -1.01 -0.58 | 0.01 0.00 -0.01 | 0.65 0.67 | -1.84 -1.82", "N4 | 0.00 2.02 -0.58 | 0.00 0.01 -0.01 | 0.65 0.67 | -1.84 -1.82", "Al1 | -1.56 -0.91 -2.49 | 0.00 0.00 0.11 | 0.03 0.00 | 2.48 2.48", "Al2 | -1.56 -2.76 0.11 | -0.01 0.09 -0.04 | 0.03 0.00 | 2.48 2.48"]}, "curves_in_HSE06": {"columns": "x | Q in u½Å | the cell's energy in eV above its own minimum, of Li_Al(+1) | of Li_Al(0). Brackets mark a point that the curve leaves out, as one charge's electrons are changing their state there or before it, and a dash one that wasn't obtained.", "points": ["-2.27 | -2.86 | 2.575 | –", "-1.64 | -2.07 | 1.389 | –", "-1.07 | -1.34 | 0.596 | (1.275)", "-0.52 | -0.66 | 0.144 | 0.799", "0.00 | 0.00 | 0.000 | 0.510", "0.25 | 0.31 | 0.033 | 0.334", "0.50 | 0.63 | 0.127 | 0.158", "0.75 | 0.94 | 0.272 | 0.041", "1.00 | 1.26 | 0.446 | 0.000", "1.47 | 1.85 | (0.801) | 0.151", "1.92 | 2.42 | (1.320) | 0.611", "2.39 | 3.01 | – | 1.408", "2.86 | 3.61 | – | 2.606"]}, "host_crystal": {"primitive_cell_Å": ["3.1071 0.0000 0.0000", "-1.5536 2.6908 0.0000", "0.0000 0.0000 4.9789"], "supercell_matrix": [[-4, 0, 0], [1, -2, 2], [2, 5, 0]], "nearest_image_Å": 12.4, "means_over_directions_in_r²SCAN": {"optical_permittivity": 4.24, "static_permittivity": 8.23, "mean_longitudinal_optical_phonon_meV": 113}, "masses_of_one_band_and_valley_in_HSE06": {"electron": {"density_of_states": 0.3, "harmonic_mean": 0.3}, "hole": {"density_of_states": 1.6, "harmonic_mean": 0.64}}}, "notes_on_the_results": {"notes_with_values_in_HSE06_unless_they_name_another_method": ["In the search for starts Li_Al(+1) had another spin within 0.1 eV, so its spin is undecided.", "This Li_Al(0) lies 0.05 eV above the lowest that was found at that charge. The level between the two charges' lowest states is at 0.48 eV from the valence band's edge.", "In HSE06 the level stops moving along the line before it reaches the conduction band. An excited state, which an extended curve may follow, or other motions could still take it there, so this doesn't show that electrons are captured slowly.", "In HSE06 the carrier moves to other atoms on the way to the conduction band, and the curves follow it. Its first orbital might still reach the band.", "In DD-r²SCAN and r²SCAN the carrier changes its orbital on the defect between the minima. The curves keep to one orbital, so barriers beyond that change are less sure."]}, "run_times": ["HSE06 relaxation and search for lower electronic states in our DFT code, 3 runs (160 atoms): 19 to 24 s each on one H100.", "HSE06 in our DFT code: both charges' relaxations, the points of both curves, and the searches for lower electronic states (160 atoms): 141 s on one H100.", "HSE06 relaxation of the perfect supercell, and band edges in the primitive cell, in our DFT code (160 atoms): 16 s on one H200.", "HSE06 electron–phonon couplings with the band edges in our DFT code (160 atoms): 106 s on one H100.", "DD-r²SCAN in our DFT code: both charges' relaxations, the points of both curves, and the searches for lower electronic states (160 atoms): 175 s on one H100.", "DD-r²SCAN relaxation of the perfect supercell, and band edges in the primitive cell, in our DFT code (160 atoms): 17 s on one H200.", "HISS in our DFT code: both charges' relaxations, the points of both curves, and the searches for lower electronic states (160 atoms): 185 s on one H100.", "HISS relaxation of the perfect supercell, and band edges in the primitive cell, in our DFT code (160 atoms): 34 s on one H200.", "r²SCAN in our DFT code: both charges' relaxations, the points of both curves, and the searches for lower electronic states (160 atoms): 567 s on 32 vCPUs (AMD EPYC 9755).", "r²SCAN relaxation of the perfect supercell, and band edges in the primitive cell, in our DFT code (160 atoms): 12 s on one H200."]}